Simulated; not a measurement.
{"subject": "Diffusion of F along the coincidence interface of Mo(001) with TiN(001)", "series": ["Solutes and the host's own atoms diffusing along the coincidence interface of Mo(001) with TiN(001), in which the moving element changes", "Diffusion of F along interfaces of Mo (bcc), in which the liner or cap changes"], "method": "Plane-wave PAW r²SCAN, at a cutoff of 570 eV, with no spin–orbit coupling, zero-point energy, tunnelling or entropy. The periodic cell has 146 sites and one defect, 8.9 Å from its images. Its size is fixed, as are the atoms at its second interface, 15.0 Å away through the Mo and 8.6 Å on the other side. The perfect crystal's cell has 128 sites, and meshes that are about as dense. A learned potential proposed the defect's forms and the hops between them, some of several atoms at once, from 4.5 Å into the Mo, where heights are negative, to 1.0 Å beyond the interface. The guest wasn't tried on the sites of the TiN or inside that, where it may lie lower. An optimiser of ours then relaxed on r²SCAN's forces the forms that might be lowest, and the forms and saddles of the lowest routes, aiming at 0.03 eV/Å, on 5 k-points and with a Gaussian smearing of 0.25 eV. Those runs had no spin. It passed by those of the host's hops that the potential, corrected by the case's DFT results, put about 0.3 eV or more under their route's top. For some lesser hop it found only a path that stays under the route's top, and no saddle. Hops in which atoms pass from site to site in a ring round the cell were left out. Each relaxed hop was traced from end to end, in steps that move no atom by more than about 1 Å, so a short one may have no points but its ends and its top. No frequencies were calculated. Each energy is a single point on 33 k-points, with a search for lower electronic states, extrapolated from a smearing of 0.15 eV. There the program solves a few k-points and interpolates to the rest, and the search's trials take a coarser mesh. The other methods are such single points on r²SCAN's deciding structures, on 33 k-points, scaled to their own volume of Mo: PBEsol (510 eV, lengths × 0.9932) and RPBE (510 eV, lengths × 1.008). Lengths, charges and moments are r²SCAN's. A route is a chain of hops that carries F on without end, at least partly along the named direction, and its migration barrier is its highest point over that defect's lowest form. A guest and its vacancy or extra atom travel together, within about half the cell's width, so routes on which they part are left out. Each activation energy counts from the lowest state in its own cell, so where the interface binds the mover it can have a higher one than the crystal and still carry more. An activation energy adds the cost of forming that defect from the lowest state of F in the same cell, with the host's atoms taken from or given to the perfect crystal.", "known_errors": "In random cases without a gap, a second search, twice as hard and on another potential, changed the easiest direction's value by 0.03 eV on average (2% of the mean value), and by over 0.1 eV in 4 of 32, and the other direction's by 0.02 eV on average (1% of the mean value), and by over 0.1 eV in 3 of 32. In tests, mostly of metals' grain boundaries, a new search in a cell of about twice the area changed the easiest direction's value by 0.15 eV on average (8% of the mean value), and by over 0.1 eV in 7 of 12, and the other direction's by 0.13 eV on average (6% of the mean value), and by over 0.1 eV in 3 of 11. One ordered boundary or interface at 0 K isn't a real one, which is more disordered and has many routes.", "lab_check": "This sort missed its lab check, of activation energies along wires' interfaces. Differences between liners or caps were off by 0.39 eV, or 128% of their measured size. Real liners and caps are often amorphous, and ours are crystals.", "clean_interface": {"method": "r²SCAN", "surface_cells_of_wire_and_partner": [8, 9], "angle_between_their_shortest_lattice_vectors_deg": 45.0, "wire_strain_percent": 0, "partner_principal_strains_percent": [-0.7, -0.7], "wire_thickness_A": 15.0, "partner_thickness_A": 8.7, "wire_atoms_in_a_full_layer": 8, "wire_atoms_added_at_the_interface": 2, "wires_outer_layers": [{"atoms": 10, "spacing_from_the_partners_first_layer_A": 2.23}], "pairs_across_the_interface": {"Mo-N": {"shortest_A": 2.03, "within_2.7_A": {"pairs_per_nm2": 11.3, "mean_A": 2.19}}, "Mo-Ti": {"shortest_A": 2.56, "within_3.77_A": {"pairs_per_nm2": 46.6, "mean_A": 3.04}}}, "work_of_separation_J_m2": 2.38, "parted_face": "The faces keep the interface's own arrangement or number of atoms, so they aren't both perfect.", "work_of_adhesion_against_a_perfect_face_J_m2": 2.26, "work_of_parting_one_layer_within_the_wire_J_m2": 4.89, "found_by": "learned potentials' searches over translations and the number of the wire's atoms, with the lowest forms relaxed in r²SCAN. The orientation and termination were chosen, and the interface was kept sharp."}, "doubts": ["Some of these results are doubtful; see the notes after them."], "in_the_perfect_crystal": [{"defect": "F on a site", "searched": {"PET-MAD": {"starts": 5, "forms": 1}, "r²SCAN": {"forms": 1}}, "forms": [{"form": "A", "F": {"neighbours_A": {"Mo": [2.16, 2.32, 2.32, 2.33, 2.33]}, "next_atom_beyond_those_A": 3.35, "Voronoi_volume_A3": 14.7, "from_the_nearest_Mo_site_A": 1.08, "Bader_charge_e": -0.79}, "over_the_lowest_form_eV": {"r²SCAN": 0.0}}], "lowest_form_over_the_lowest_state_of_F_here_eV": {"r²SCAN": 0.0, "PBEsol": 0.0, "RPBE": 0.0}}, {"defect": "F in place of Mo, with one Mo vacancy", "not_calculated": "The learned potential put this defect's forms, and any routes that it found, over 1 eV above another's."}, {"defect": "F as an interstitial", "searched": {"PET-MAD": {"starts": 18, "forms": 1, "paths": 12}, "r²SCAN": {"forms": 1, "paths": 4}}, "forms": [{"form": "A", "F": {"neighbours_A": {"Mo": [2.03, 2.03, 2.03, 2.04]}, "next_atom_beyond_those_A": 2.9, "Voronoi_volume_A3": 11.0, "Bader_charge_e": -0.82}, "over_the_lowest_form_eV": {"r²SCAN": 0.0}}], "lowest_form_over_the_lowest_state_of_F_here_eV": {"r²SCAN": 0.35, "PBEsol": 0.41, "RPBE": 0.51}, "main_hops": [{"hop": 1, "between_forms": ["A", "A"], "atoms_that_move_A": [["F", 1.58]], "F_at_the_top": {"neighbours_A": {"Mo": [1.99, 1.99, 2.07, 2.35, 2.36]}, "next_atom_beyond_those_A": 2.78, "Voronoi_volume_A3": 11.0, "Bader_charge_e": -0.83}, "top_over_its_two_ends_eV": {"r²SCAN": [0.22, 0.22]}, "top_over_the_lowest_form_eV": {"r²SCAN": 0.22}}], "lowest_route_in_any_direction": {"hops_in_a_repeat": 2, "repeat_A": 3.15, "highest_hop": 1, "migration_barrier_eV": {"r²SCAN": 0.22, "PBEsol": 0.24, "RPBE": 0.21}}}], "at_the_interface": [{"defect": "F on a site", "searched": {"PET-MAD": {"starts": 29, "forms": 15}, "r²SCAN": {"forms": 1}}, "forms": [{"form": "A", "F": {"height_A": -0.92, "neighbours_A": {"Ti": [2.11], "Mo": [2.33, 2.33, 2.64], "N": [2.6, 2.6]}, "next_atom_beyond_those_A": 3.1, "Voronoi_volume_A3": 15.7, "from_the_nearest_Mo_site_A": 1.1, "Bader_charge_e": -0.82}, "over_the_lowest_form_eV": {"r²SCAN": 0.0}}], "lowest_form_over_the_lowest_state_of_F_here_eV": {"r²SCAN": 0.0, "PBEsol": 0.0, "RPBE": 0.0}}, {"defect": "F in place of Mo, with one Mo vacancy", "searched": {"PET-MAD": {"starts": 197, "forms": 172, "paths": 295}, "r²SCAN": {"forms": 12, "paths": 6, "further_tops_looked_at": 12}}, "forms": [{"form": "A", "F": {"height_A": -0.99, "neighbours_A": {"Ti": [2.14], "Mo": [2.34, 2.38, 2.45], "N": [2.61, 2.61]}, "next_atom_beyond_those_A": 3.03, "Voronoi_volume_A3": 15.5, "from_the_nearest_Mo_site_A": 1.1, "Bader_charge_e": -0.82}, "emptiest_Mo_site_before_it_was_emptied": {"height_A": -0.82, "neighbours_A": {"N": [2.04]}, "next_atom_beyond_those_A": 2.52, "Voronoi_volume_A3": 15.1}, "nearest_atom_to_that_site_now_A": 1.53, "F_to_that_A": 3.97, "host_atoms_well_off_their_sites": 1, "over_the_lowest_form_eV": {"r²SCAN": 0.0}}, {"form": "B", "F": {"height_A": -1.0, "neighbours_A": {"Ti": [2.16], "Mo": [2.35, 2.36, 2.43], "N": [2.6, 2.61]}, "next_atom_beyond_those_A": 3.04, "Voronoi_volume_A3": 15.5, "from_the_nearest_Mo_site_A": 1.1, "Bader_charge_e": -0.82}, "emptiest_Mo_site_before_it_was_emptied": {"height_A": -0.82, "neighbours_A": {"N": [2.03]}, "next_atom_beyond_those_A": 2.51, "Voronoi_volume_A3": 15.1}, "nearest_atom_to_that_site_now_A": 1.47, "F_to_that_A": 3.96, "host_atoms_well_off_their_sites": 1, "over_the_lowest_form_eV": {"r²SCAN": 0.06}}, {"form": "C", "F": {"height_A": -0.85, "neighbours_A": {"Ti": [2.02], "Mo": [2.34, 2.38, 2.39]}, "next_atom_beyond_those_A": 2.82, "Voronoi_volume_A3": 16.3, "from_the_nearest_Mo_site_A": 1.84, "Bader_charge_e": -0.8}, "emptiest_Mo_site_before_it_was_emptied": {"height_A": -0.82, "neighbours_A": {"N": [2.04]}, "next_atom_beyond_those_A": 2.52, "Voronoi_volume_A3": 15.1}, "nearest_atom_to_that_site_now_A": 1.84, "F_to_that_A": 1.84, "over_the_lowest_form_eV": {"r²SCAN": 0.65}}, {"form": "D", "F": {"height_A": -1.06, "neighbours_A": {"Mo": [2.14, 2.22, 2.28, 2.73], "N": [2.48], "Ti": [2.5]}, "next_atom_beyond_those_A": 3.11, "Voronoi_volume_A3": 14.1, "from_the_nearest_Mo_site_A": 0.79, "Bader_charge_e": -0.82}, "emptiest_Mo_site_before_it_was_emptied": {"height_A": -1.83, "neighbours_A": {"Ti": [2.56], "Mo": [2.6, 2.61, 2.61, 2.61, 2.74, 2.86, 2.86, 2.86, 2.86]}, "next_atom_beyond_those_A": 3.54, "Voronoi_volume_A3": 15.3}, "nearest_atom_to_that_site_now_A": 2.4, "F_to_that_A": 4.03, "over_the_lowest_form_eV": {"r²SCAN": 0.97}}], "lowest_form_over_the_lowest_state_of_F_here_eV": {"r²SCAN": 0.43, "PBEsol": 0.53, "RPBE": 0.35}, "main_hops": [{"hop": 1, "between_forms": ["D", "C"], "atoms_that_move_A": [["Mo", 2.8], ["Mo", 2.49], ["F", 1.12]], "F_at_the_top": {"height_A": -0.88, "neighbours_A": {"Ti": [2.03], "Mo": [2.29, 2.35, 2.43]}, "next_atom_beyond_those_A": 2.75, "Voronoi_volume_A3": 16.0, "Bader_charge_e": -0.81}, "top_over_its_two_ends_eV": {"r²SCAN": [0.92, 1.25]}, "top_over_the_lowest_form_eV": {"r²SCAN": 1.9}}], "lowest_route_along_[010]": {"hops_in_a_repeat": 13, "repeat_A": {"[010]": 6.3, "[-100]": 6.3}, "highest_hop": 1, "migration_barrier_eV": {"r²SCAN": 1.9, "PBEsol": 1.97, "RPBE": 1.77}}, "lowest_route_along_[-100]": {"hops_in_a_repeat": 13, "repeat_A": {"[010]": 6.3, "[-100]": 6.3}, "highest_hop": 1, "migration_barrier_eV": {"r²SCAN": 1.9, "PBEsol": 1.97, "RPBE": 1.77}}}, {"defect": "F as an interstitial", "searched": {"PET-MAD": {"starts": 167, "forms": 64, "paths": 677}, "r²SCAN": {"forms": 17, "paths": 15, "further_tops_looked_at": 32}}, "forms": [{"form": "A", "F": {"height_A": -0.54, "neighbours_A": {"Mo": [2.01, 2.23], "Ti": [2.04], "N": [2.26]}, "next_atom_beyond_those_A": 2.76, "Voronoi_volume_A3": 13.2, "Bader_charge_e": -0.81}, "over_the_lowest_form_eV": {"r²SCAN": 0.0}}, {"form": "B", "F": {"height_A": -0.5, "neighbours_A": {"Mo": [2.06, 2.49, 2.55], "Ti": [2.15, 2.21], "N": [2.34, 2.37]}, "next_atom_beyond_those_A": 2.81, "Voronoi_volume_A3": 12.1, "Bader_charge_e": -0.82}, "over_the_lowest_form_eV": {"r²SCAN": 0.01}}, {"form": "C", "F": {"height_A": -0.55, "neighbours_A": {"Mo": [2.01, 2.23], "Ti": [2.04], "N": [2.26]}, "next_atom_beyond_those_A": 2.75, "Voronoi_volume_A3": 13.1, "Bader_charge_e": -0.81}, "over_the_lowest_form_eV": {"r²SCAN": 0.04}}, {"form": "D", "F": {"height_A": -0.72, "neighbours_A": {"Mo": [2.12, 2.37, 2.38, 2.44], "Ti": [2.18, 2.61], "N": [2.46, 2.47]}, "next_atom_beyond_those_A": 3.03, "Voronoi_volume_A3": 11.7, "Bader_charge_e": -0.82}, "over_the_lowest_form_eV": {"r²SCAN": 0.15}}, {"form": "E", "F": {"height_A": -0.73, "neighbours_A": {"Ti": [2.07], "Mo": [2.21, 2.25, 2.25]}, "next_atom_beyond_those_A": 2.61, "Voronoi_volume_A3": 12.3, "Bader_charge_e": -0.84}, "over_the_lowest_form_eV": {"r²SCAN": 0.55}}], "lowest_form_over_the_lowest_state_of_F_here_eV": {"r²SCAN": 0.96, "PBEsol": 0.98, "RPBE": 0.9}, "main_hops": [{"hop": 1, "between_forms": ["E", "D"], "atoms_that_move_A": [["F", 3.3], ["Mo", 1.03]], "F_at_the_top": {"height_A": -1.43, "neighbours_A": {"Mo": [2.04, 2.06, 2.29, 2.51]}, "next_atom_beyond_those_A": 2.83, "Voronoi_volume_A3": 14.2, "Bader_charge_e": -0.82}, "top_over_its_two_ends_eV": {"r²SCAN": [0.98, 1.39]}, "top_over_the_lowest_form_eV": {"r²SCAN": 1.54}}], "lowest_route_along_[010]": {"hops_in_a_repeat": 4, "repeat_A": {"[010]": 6.3, "[-100]": 6.3}, "highest_hop": 1, "migration_barrier_eV": {"r²SCAN": 1.54, "PBEsol": 1.38, "RPBE": 1.52}}, "lowest_route_along_[-100]": {"hops_in_a_repeat": 4, "repeat_A": {"[010]": 6.3, "[-100]": 6.3}, "highest_hop": 1, "migration_barrier_eV": {"r²SCAN": 1.54, "PBEsol": 1.38, "RPBE": 1.52}}}], "result": {"in the perfect crystal": {"carried_in_r²SCAN_by": "F as an interstitial", "activation_energy_eV": {"r²SCAN": 0.57, "PBEsol": 0.65, "RPBE": 0.71}}, "along [010]": {"carried_in_r²SCAN_by": "F in place of Mo, with one Mo vacancy", "activation_energy_eV": {"r²SCAN": 2.32, "PBEsol": 2.37, "RPBE": 2.13}}, "along [-100]": {"carried_in_r²SCAN_by": "F in place of Mo, with one Mo vacancy", "activation_energy_eV": {"r²SCAN": 2.32, "PBEsol": 2.37, "RPBE": 2.13}}, "segregation_energy_eV_negative_if_bound": {"r²SCAN": -3.94, "PBEsol": -3.68, "RPBE": -3.64}, "easiest_top_over_the_lowest_state_in_the_perfect_crystal_eV": {"r²SCAN": -1.62, "PBEsol": -1.32, "RPBE": -1.51}, "easiest_direction_less_the_perfect_crystal_eV": {"r²SCAN": 1.76, "PBEsol": 1.72, "RPBE": 1.41}, "agreement": "The methods agree on the sign. In r²SCAN, PBEsol and RPBE the activation energy is higher along the interface. They span 0.35 eV, or 20% of the largest.", "with_the_segregation_energy_counted": {"about": "That difference plus the segregation energy is the change in the activation energy of the flux of F, while it's dilute and in equilibrium with the perfect crystal. A strongly bound one soon fills its sites, and then gains less.", "easiest_direction_less_the_perfect_crystal_eV": {"r²SCAN": -2.19, "PBEsol": -1.97, "RPBE": -2.23}, "agreement": "The methods agree on the sign. In r²SCAN, PBEsol and RPBE that flux has a lower activation energy along the interface. They span 0.26 eV, or 12% of the largest."}, "log10_rates": {"about": "The common logarithm of (kT/h) exp(−E/kT), per second, with that activation energy as E. The prefactor is assumed, and entropies and correlation are left out, so it may be off by a few powers of ten.", "at_100_C": {"easiest direction": {"r²SCAN": -18.4, "PBEsol": -19.1, "RPBE": -15.9, "spread": 3.2}, "perfect crystal": {"r²SCAN": 5.2, "PBEsol": 4.1, "RPBE": 3.3, "spread": 1.9}}, "at_400_C": {"easiest direction": {"r²SCAN": -4.2, "PBEsol": -4.6, "RPBE": -2.8, "spread": 1.8}, "perfect crystal": {"r²SCAN": 8.9, "PBEsol": 8.3, "RPBE": 7.8, "spread": 1.1}}}}, "structures": {"of": "F in place of Mo, with one Mo vacancy, at the interface, relaxed in r²SCAN", "cell_A": [[6.3013, 6.3013, 0.0], [-6.3013, 6.3013, 0.0], [-0.3913, -0.3913, 23.6406]], "interface_at_z_A": 11.82, "symbols": "Ti N Ti N Ti N Ti N Ti N Ti N Ti N Ti N Ti N Mo Mo Mo Mo Mo Mo Mo Mo Ti N Ti N Ti N Ti N Ti N Ti N Ti N Ti N Ti N Ti N Ti N Ti N Ti N Ti N Ti N Ti N Ti N Ti N Ti N Ti N Ti N Ti N Ti N Ti N Ti N Ti N Ti N Mo Mo Mo Mo Mo Mo Mo Mo Mo Mo Mo Mo Mo Mo Mo Mo Mo Mo Mo Mo Mo Mo Mo Mo Mo Mo Mo Mo Mo Mo Mo Mo Mo Mo Mo Mo Mo Mo Mo Mo Mo Mo Mo Mo Mo Mo Mo Mo Mo Mo Mo Mo Mo Mo Mo Mo Mo Mo Mo Mo Mo Mo Mo Mo F", "lowest_form_A": [[6.43, -4.07, 19.22], [6.33, -6.25, 19.46], [2.11, 0.07, 19.35], [2.19, -2.01, 19.34], [4.27, -2.09, 19.35], [4.25, -4.17, 19.46], [10.57, 0.07, 19.35], [10.54, -2.02, 19.36], [6.41, 4.2, 19.25], [6.34, 2.15, 19.35], [8.4, 2.21, 19.25], [8.48, 0.04, 19.36], [8.42, -2.08, 19.26], [2.19, 2.15, 19.35], [4.27, 2.18, 19.27], [4.27, 0.07, 19.15], [6.38, 0.07, 19.27], [6.35, -2.0, 19.35], [5.86, 5.15, 21.56], [5.78, -4.72, 21.58], [9.35, 1.66, 21.56], [2.71, -1.48, 21.5], [2.71, 1.81, 21.5], [9.28, -1.22, 21.51], [6.01, -1.49, 21.5], [6.02, 1.83, 21.51], [6.35, 2.17, 12.86], [6.37, 0.05, 12.7], [8.43, 0.1, 12.86], [8.48, -2.0, 12.88], [4.26, 4.27, 12.93], [4.21, 2.19, 12.78], [4.33, 0.13, 12.93], [4.26, -2.04, 13.0], [6.4, -2.07, 12.96], [6.35, -4.13, 12.84], [8.4, -4.08, 12.95], [2.14, 0.07, 13.02], [2.08, -2.11, 12.95], [8.47, 2.15, 12.73], [4.29, -4.18, 12.97], [10.56, 0.08, 13.0], [6.31, -6.18, 12.96], [6.33, 4.32, 12.81], [6.37, 0.07, 14.98], [6.36, -2.02, 15.04], [8.47, -2.0, 15.05], [2.16, 2.18, 15.04], [4.25, 2.17, 14.99], [4.26, 0.07, 15.01], [4.25, -2.03, 15.01], [4.25, -4.14, 15.06], [6.36, -4.13, 15.06], [0.05, 0.07, 15.07], [2.16, 0.06, 15.01], [2.15, -2.04, 15.04], [8.45, 2.16, 15.01], [8.45, 0.07, 15.02], [10.53, 0.05, 15.06], [10.55, -2.03, 15.04], [6.35, 4.28, 15.03], [6.35, 2.17, 14.96], [6.34, -2.02, 17.17], [6.36, -4.13, 17.17], [2.17, 2.15, 17.17], [2.14, 0.06, 17.19], [4.24, 0.05, 17.18], [4.26, -2.05, 17.19], [4.25, -4.15, 17.23], [10.56, 0.07, 17.23], [6.34, -6.24, 17.23], [6.36, 4.26, 17.16], [2.17, -2.02, 17.18], [8.46, 2.16, 17.16], [8.48, 0.07, 17.2], [8.46, -2.03, 17.17], [10.56, -2.01, 17.19], [4.26, 2.17, 17.16], [6.34, 2.15, 17.11], [6.36, 0.07, 17.15], [1.26, 0.18, 23.05], [7.54, -2.97, 23.02], [4.39, -2.95, 23.05], [4.39, 0.18, 22.97], [4.4, 3.32, 23.01], [10.69, 0.18, 23.21], [7.53, 0.19, 23.01], [7.54, 3.32, 23.03], [3.22, 2.14, 1.0], [9.5, -1.02, 1.01], [6.36, -1.0, 1.01], [6.36, 2.13, 1.01], [6.37, 5.28, 1.02], [6.38, -4.15, 1.03], [9.5, 2.15, 1.03], [3.22, -1.0, 1.01], [4.79, 3.7, 2.56], [11.09, 0.55, 2.65], [7.94, 0.56, 2.56], [7.94, 3.71, 2.59], [1.65, 0.56, 2.58], [7.94, -2.59, 2.59], [4.79, -2.59, 2.57], [4.79, 0.56, 2.55], [9.52, 2.12, 4.19], [3.22, -1.03, 4.2], [6.37, 5.27, 4.19], [6.37, -4.18, 4.19], [6.37, -1.02, 4.18], [6.37, 2.12, 4.19], [3.23, 2.12, 4.18], [9.52, -1.03, 4.2], [4.79, -2.6, 5.74], [4.8, 0.54, 5.76], [1.66, 0.53, 5.74], [7.95, -2.61, 5.79], [7.95, 0.54, 5.74], [7.95, 3.69, 5.77], [4.8, 3.69, 5.74], [11.1, 0.54, 5.81], [6.4, -1.02, 7.36], [6.38, 2.1, 7.36], [3.24, 2.13, 7.35], [9.53, -1.05, 7.4], [9.51, 2.08, 7.36], [3.23, -1.05, 7.41], [6.36, 5.24, 7.36], [6.37, -4.19, 7.32], [7.91, 0.56, 8.9], [8.04, 3.75, 9.01], [4.82, 3.65, 8.85], [11.07, 0.49, 9.07], [4.92, -2.74, 8.79], [4.74, 0.45, 8.99], [1.53, 0.66, 8.78], [7.97, -2.61, 9.04], [9.29, 2.04, 10.54], [2.28, -0.09, 11.02], [6.28, 4.97, 10.62], [6.38, -4.22, 10.57], [6.41, -0.76, 10.54], [3.56, 2.18, 10.62], [4.1, -1.92, 11.01], [9.42, -1.12, 10.53], [5.88, 2.68, 10.83]], "top_of_the_easiest_route_A": [[6.43, -4.07, 19.22], [6.33, -6.25, 19.46], [2.11, 0.07, 19.35], [2.19, -2.01, 19.34], [4.27, -2.09, 19.35], [4.25, -4.17, 19.46], [10.57, 0.07, 19.35], [10.54, -2.02, 19.36], [6.41, 4.2, 19.25], [6.34, 2.15, 19.35], [8.4, 2.21, 19.25], [8.48, 0.04, 19.36], [8.42, -2.08, 19.26], [2.19, 2.15, 19.35], [4.27, 2.18, 19.27], [4.27, 0.07, 19.15], [6.38, 0.07, 19.27], [6.35, -2.0, 19.35], [5.86, 5.15, 21.56], [5.78, -4.72, 21.58], [9.35, 1.66, 21.56], [2.71, -1.48, 21.5], [2.71, 1.81, 21.5], [9.28, -1.22, 21.51], [6.01, -1.49, 21.5], [6.02, 1.83, 21.51], [6.17, 2.18, 12.96], [6.31, 0.03, 12.79], [8.4, 0.06, 12.93], [8.42, -2.01, 13.01], [4.16, 4.32, 12.98], [4.16, 2.18, 12.76], [4.29, 0.08, 12.94], [4.2, -2.04, 13.0], [6.35, -2.07, 12.94], [6.32, -4.12, 12.88], [8.41, -4.08, 12.97], [2.1, 0.08, 13.02], [2.01, -2.07, 13.0], [8.33, 2.17, 12.97], [4.22, -4.1, 12.96], [10.46, 0.13, 12.79], [6.23, -6.18, 12.92], [6.25, 4.32, 12.85], [6.33, 0.06, 15.02], [6.32, -2.03, 15.05], [8.41, -2.02, 15.1], [2.12, 2.17, 15.06], [4.21, 2.18, 15.03], [4.21, 0.07, 15.02], [4.21, -2.03, 15.02], [4.21, -4.13, 15.07], [6.32, -4.13, 15.08], [0.0, 0.08, 15.05], [2.1, 0.07, 15.02], [2.1, -2.02, 15.07], [8.39, 2.18, 15.03], [8.41, 0.08, 15.03], [10.5, 0.09, 15.05], [10.51, -2.01, 15.05], [6.3, 4.29, 15.06], [6.3, 2.18, 15.04], [6.31, -2.02, 17.19], [6.34, -4.13, 17.17], [2.15, 2.15, 17.18], [2.12, 0.06, 17.2], [4.23, 0.06, 17.19], [4.23, -2.04, 17.2], [4.24, -4.15, 17.24], [10.54, 0.08, 17.22], [6.31, -6.23, 17.24], [6.33, 4.27, 17.18], [2.15, -2.01, 17.2], [8.44, 2.17, 17.17], [8.47, 0.07, 17.2], [8.44, -2.03, 17.19], [10.54, -2.0, 17.18], [4.24, 2.17, 17.17], [6.32, 2.15, 17.16], [6.34, 0.07, 17.17], [1.29, 0.18, 23.04], [7.58, -2.96, 23.01], [4.43, -2.95, 23.04], [4.42, 0.18, 22.96], [4.43, 3.31, 23.0], [10.72, 0.17, 23.19], [7.56, 0.18, 23.0], [7.57, 3.32, 23.02], [3.29, 2.13, 0.98], [9.56, -1.03, 1.0], [6.42, -1.0, 0.99], [6.42, 2.13, 1.0], [6.44, 5.27, 1.0], [6.44, -4.15, 1.01], [9.56, 2.15, 1.01], [3.28, -1.01, 1.0], [4.87, 3.69, 2.54], [11.18, 0.55, 2.6], [8.02, 0.55, 2.55], [8.02, 3.7, 2.56], [1.74, 0.55, 2.55], [8.03, -2.6, 2.56], [4.88, -2.59, 2.56], [4.88, 0.55, 2.54], [9.63, 2.11, 4.16], [3.34, -1.04, 4.17], [6.48, 5.26, 4.14], [6.49, -4.18, 4.16], [6.48, -1.03, 4.15], [6.49, 2.11, 4.19], [3.34, 2.11, 4.14], [9.63, -1.04, 4.16], [4.94, -2.61, 5.72], [4.94, 0.53, 5.77], [1.79, 0.52, 5.69], [8.09, -2.61, 5.73], [8.08, 0.52, 5.72], [8.1, 3.67, 5.74], [4.94, 3.67, 5.72], [11.23, 0.51, 5.7], [6.54, -1.04, 7.33], [6.55, 2.07, 7.39], [3.4, 2.13, 7.3], [9.67, -1.08, 7.31], [9.7, 2.06, 7.3], [3.4, -1.03, 7.35], [6.55, 5.2, 7.27], [6.56, -4.18, 7.27], [8.17, 0.5, 8.9], [8.29, 3.78, 8.96], [5.0, 3.59, 8.83], [11.41, 0.4, 8.76], [5.07, -2.76, 8.79], [4.91, 0.48, 9.05], [1.74, 0.64, 8.72], [8.08, -2.59, 8.95], [7.82, 2.32, 10.89], [2.3, -0.11, 11.04], [6.46, 5.01, 10.46], [6.55, -4.07, 10.64], [6.53, -0.78, 10.52], [3.47, 2.14, 10.43], [10.14, 1.34, 10.5], [4.03, -2.05, 10.95], [10.51, -2.06, 10.94]]}, "notes_on_the_results": {"doubts": ["For F as an interstitial, at the interface: the host can rebuild around it into a structure that is 0.44 eV lower in r²SCAN, at the relaxations' settings. That was set aside, so its forms here are only metastable, and a route through rebuilt ones might have a lower top."]}, "run_times": ["search for forms and paths on the learned potential PET-MAD, 40 runs (127 to 147 atoms): 2 to 2,554 s each on 8 vCPUs (AMD EPYC, AMD EPYC 9755, Intel Xeon).", "search for forms and paths on the learned potential PET-MAD, 3 runs (145 to 147 atoms): 34 to 6,521 s each on 16 vCPUs (AMD EPYC, AMD EPYC 9755, Intel Xeon).", "r²SCAN relaxations of forms, paths and saddles in the DFT code, 31 runs (145 to 147 atoms): 480 to 6,679 s each on 8 vCPUs (AMD EPYC, AMD EPYC 9755, Intel Xeon).", "r²SCAN single point, with a search for lower electronic states, in the DFT code, 13 runs (145 to 147 atoms): 48 to 64 s each on one H100.", "PBEsol stresses of the perfect crystal, for its lattice, in the DFT code (1 atoms): 5 s on 16 vCPUs (AMD EPYC).", "PBEsol single point, with a search for lower electronic states, in the DFT code, 6 runs (145 to 147 atoms): 26 to 43 s each on one H100.", "RPBE stresses of the perfect crystal, for its lattice, in the DFT code (1 atoms): 4 s on 16 vCPUs (AMD EPYC).", "RPBE single point, with a search for lower electronic states, in the DFT code, 6 runs (145 to 147 atoms): 26 to 55 s each on one H100.", "r²SCAN relaxations of forms, paths and saddles in the DFT code, in which at least one calculation stopped for want of memory, 41 runs: 123 to 7,750 s each on 8 vCPUs (AMD EPYC, AMD EPYC 9755, Intel Xeon).", "r²SCAN relaxations of forms, paths and saddles in the DFT code, 41 runs (128 to 147 atoms): 167 to 4,915 s each on 16 vCPUs (AMD EPYC, AMD EPYC 9755, Intel Xeon, Intel Xeon 6975P-C, Intel Xeon Platinum 8488C).", "r²SCAN relaxations of forms, paths and saddles in the DFT code, 23 runs (147 atoms): 24 to 163 s each on one H100.", "force constants on the learned potential PET-MAD, from which DFT's optimiser starts, 11 runs (147 atoms): 33 to 68 s each on 8 vCPUs (AMD EPYC 9755).", "PBEsol single point, with a search for lower electronic states, in the DFT code, 4 runs (128 to 146 atoms): 24 to 32 s each on one H200.", "RPBE single point, with a search for lower electronic states, in the DFT code, 4 runs (128 to 146 atoms): 16 to 29 s each on one H200.", "r²SCAN single point, with a search for lower electronic states, in the DFT code, 3 runs (128 to 129 atoms): 37 to 40 s each on one H200.", "r²SCAN relaxations of forms, paths and saddles in the DFT code (129 atoms): 398 s on 32 vCPUs (AMD EPYC).", "r²SCAN single point, with a search for lower electronic states, in the DFT code (128 atoms): 310 s on 16 vCPUs (AMD EPYC).", "PBEsol single point, with a search for lower electronic states, in the DFT code (128 atoms): 219 s on 16 vCPUs (AMD EPYC).", "RPBE single point, with a search for lower electronic states, in the DFT code (128 atoms): 174 s on 16 vCPUs (AMD EPYC)."]}